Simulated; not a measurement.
{"formula": "NbRhSn", "space_group": "F-43m", "property": "band gap", "method": {"name": "HSE06, without phonons or spin–orbit coupling, but for the values that name the coupling", "program": "dft"}, "notes": ["The change that spin–orbit coupling makes to the gap is from HSE06 made self-consistent with it."], "caution": "The crystal's structure or ground state is in some doubt; see the notes after the results.", "values": {"band_gap_eV": 1.31, "gap_type": "indirect", "valence_top_at": "W", "conduction_bottom_at": "X", "least_direct_gap_eV": 1.55, "least_direct_gap_at": "X", "band_gap_with_spin_orbit_eV": 1.28, "least_direct_gap_with_spin_orbit_eV": 1.45}, "structure": {"cell": {"a": 6.165}, "sites": [["Nb", "4a", 0, 0, 0], ["Rh", "4c", 0.25, 0.25, 0.25], ["Sn", "4b", 0.5, 0.5, 0.5]], "relaxed_in": "r²SCAN", "starting_structure": "a calculated one from the Open Quantum Materials Database"}, "ground_state": {"method": "r²SCAN", "program": "dft", "energy_above_hull_meV_per_atom": 0, "band_gap_eV": 0.88, "band_gap_with_spin_orbit_eV": 0.86, "magnetic_order": "none"}, "notes_on_the_results": {"notes": ["The remaining notes are on the crystal's structure and ground state.", "Learned potentials relaxed some other structures of this formula and put them higher, and DFT didn't calculate them, so one may still be lower."], "on_the_method": {"known_error": "In our tests on 13 compounds of Ru, Rh or Os without moments, to which it gave under 2.3 eV, HSE06's gap was always wider than the measured one, by 0.35 eV on average."}}, "run_times": {"this_property": ["HSE06 single point with band energies (3 atoms, 6×6×6 k-mesh, bands at 1 k-point): 10 s on 16 vCPUs (AMD EPYC).", "HSE06 single point (3 atoms, 4×4×4 k-mesh): 5 s on 16 vCPUs (AMD EPYC).", "HSE06+SOC single point (3 atoms, 4×4×4 k-mesh): 14 s on 16 vCPUs (AMD EPYC).", "Together these used 7.7 vCPU-minutes."]}}